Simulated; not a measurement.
{"series": "The intrinsic stacking fault on (1 1 1) in zinc-blende InSb, by normal strain", "what_changes": "the normal strain", "about": "These values are gathered from the members' own records, and the series may have further members that aren't given here. A pair of members is compared in the methods that have both. The methods disagree on it if two put it in opposite orders, each by more than any stated margin, and it's otherwise too close to tell if one is within that margin. Signs are counted likewise. A percentage is null where the mean size is within the margin. Agreement between methods doesn't show that they're right.", "quantities": [{"quantity": "the fault's energy, in mJ/m²", "methods_and_checks": [{"for": ["−3% of normal strain", "+3% of normal strain"], "about": "r²SCAN relaxed a member in the DFT code, with plane waves and PAW, and any other functional is a single point on that structure, scaled to its own volume but for HSE06 and TASK. The strain lies along the normal, with the plane's lattice held. Every functional's energy is at r²SCAN's constant normal stress, and counts the work done against that, which is most of the strain's effect, so their agreement on it says little. Against measured intrinsic, I2 and single Shockley faults in 20 semiconductors, the median error was 10% (6 mJ/m²) in r²SCAN, 11% in HSE06, 18% in PBEsol and 29% in LDA. r²SCAN missed by a factor of 1.7 to 4.6 in ZnO, where it was low, and in GaN, InN, BeO, ZnS and ZnSe, where it was high. Other stackings' energies weren't checked. The effect of strain or of carriers hasn't been checked against measurements."}, {"for": ["none"], "about": "r²SCAN relaxed a member in the DFT code, with plane waves and PAW, and any other functional is a single point on that structure, scaled to its own volume but for HSE06 and TASK. Against measured intrinsic, I2 and single Shockley faults in 20 semiconductors, the median error was 10% (6 mJ/m²) in r²SCAN, 11% in HSE06, 18% in PBEsol and 29% in LDA. r²SCAN missed by a factor of 1.7 to 4.6 in ZnO, where it was low, and in GaN, InN, BeO, ZnS and ZnSe, where it was high. Other stackings' energies weren't checked."}], "members": [{"member": "−3% of normal strain", "note": "In HSE06 the DFT code warned of gap_may_close. That is a numerical caution on a cell with little or no gap, and not a finding.", "r2SCAN": 43.8, "HSE06": 40.0, "PBEsol": 43.0, "LDA": 46.1}, {"member": "none", "note": "In HSE06 the DFT code warned of gap_may_close. That is a numerical caution on a cell with little or no gap, and not a finding.", "r2SCAN": 33.8, "HSE06": 31.6, "PBEsol": 34.6, "LDA": 37.4}, {"member": "+3% of normal strain", "note": "In HSE06 the DFT code warned of gap_may_close. That is a numerical caution on a cell with little or no gap, and not a finding.", "r2SCAN": 27.2, "HSE06": 25.8, "PBEsol": 29.5, "LDA": 32.0}], "agreement": {"margin": 2.0, "all methods": {"on_each_member's_sign": {"agree": 3, "disagree": 0}, "on_each_pair's_order": {"agree": 3, "disagree": 0}}, "HSE06 against r2SCAN": {"on_each_member's_sign": {"agree": 3, "disagree": 0}, "on_each_pair's_order": {"agree": 3, "disagree": 0}, "mean_difference": -2.47, "mean_absolute_difference_as_percent_of_the_mean_size": 7.1, "mean_absolute_difference_in_changes_between_members_as_percent_of_their_mean_size": 14.5}, "PBEsol against r2SCAN": {"on_each_member's_sign": {"agree": 3, "disagree": 0}, "on_each_pair's_order": {"agree": 3, "disagree": 0}, "mean_difference": 0.767, "mean_absolute_difference_as_percent_of_the_mean_size": 3.7, "mean_absolute_difference_in_changes_between_members_as_percent_of_their_mean_size": 18.7}, "LDA against r2SCAN": {"on_each_member's_sign": {"agree": 3, "disagree": 0}, "on_each_pair's_order": {"agree": 3, "disagree": 0}, "mean_difference": 3.57, "mean_absolute_difference_as_percent_of_the_mean_size": 10.2, "mean_absolute_difference_in_changes_between_members_as_percent_of_their_mean_size": 15.1}}}, {"quantity": "the narrowing of the gap in the repeated cell, in eV", "methods_and_checks": [{"for": ["−3% of normal strain", "+3% of normal strain"], "about": "Repeating the fault confines an edge that it doesn't bind, which lessens a narrowing or makes it negative. A lone fault has no such part. r²SCAN relaxed a member in the DFT code, with plane waves and PAW, and any other functional is a single point on that structure, scaled to its own volume but for HSE06 and TASK. Against 12 measured falls of an exciton's energy at stacking faults, HSE06's narrowing had a median error of 23% (0.03 eV). It was within 15% for six of seven faults in 4H-SiC and 78% too large for the (4,1) fault, and 31 to 52% too small in GaN, ZnO and GaAs. Other boundaries' levels weren't checked. Cells half as long again moved five narrowings by 0.02 eV (14%) on average, and more than doubled 3C-SiC's, which is polar. The effect of strain or of carriers hasn't been checked against measurements."}, {"for": ["none"], "about": "Repeating the fault confines an edge that it doesn't bind, which lessens a narrowing or makes it negative. A lone fault has no such part. r²SCAN relaxed a member in the DFT code, with plane waves and PAW, and any other functional is a single point on that structure, scaled to its own volume but for HSE06 and TASK. Against 12 measured falls of an exciton's energy at stacking faults, HSE06's narrowing had a median error of 23% (0.03 eV). It was within 15% for six of seven faults in 4H-SiC and 78% too large for the (4,1) fault, and 31 to 52% too small in GaN, ZnO and GaAs. Other boundaries' levels weren't checked. Cells half as long again moved five narrowings by 0.02 eV (14%) on average, and more than doubled 3C-SiC's, which is polar."}], "members": [{"member": "−3% of normal strain", "note": "In HSE06 the DFT code warned of gap_may_close. That is a numerical caution on a cell with little or no gap, and not a finding.", "HSE06": -0.011, "r2SCAN": 0.034, "TASK": -0.009}, {"member": "none", "note": "In HSE06 the DFT code warned of gap_may_close. That is a numerical caution on a cell with little or no gap, and not a finding.", "HSE06": -0.006, "TASK": 0.0}, {"member": "+3% of normal strain", "note": "In HSE06 the DFT code warned of gap_may_close. That is a numerical caution on a cell with little or no gap, and not a finding.", "TASK": -0.006}], "agreement": {"margin": 0.01, "all methods": {"on_each_member's_sign": {"agree": 0, "disagree": 1, "too_close_to_tell": 1}, "on_each_pair's_order": {"agree": 0, "disagree": 0, "too_close_to_tell": 1}}, "HSE06 against TASK": {"on_each_member's_sign": {"agree": 0, "disagree": 0, "too_close_to_tell": 2}, "on_each_pair's_order": {"agree": 0, "disagree": 0, "too_close_to_tell": 1}, "mean_difference": -0.004, "mean_absolute_difference_as_percent_of_the_mean_size": null, "mean_absolute_difference_in_changes_between_members_as_percent_of_their_mean_size": null}}}]}